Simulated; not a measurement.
{"formula": "Fe3O2(O2)3", "space_group": "R-3m", "property": "altermagnetism and spin splitting", "method": {"name": "r²SCAN+U (U = 2.5 eV on Fe)", "program": "dft", "known_error": "Its classing of a given order agreed with a second analysis for all 137 antiferromagnets in our tests, so it is as sure as the calculated order and structure."}, "notes": ["These values belong to the calculated collinear order, which may well not be the real one, and another order would have others.", "The remaining notes are on the crystal's structure and ground state.", "A non-collinear magnetic order, of which none was calculated, may be lower.", "The crystal's O₂ or O₃ groups have unpaired electrons, which r²SCAN+U spreads into a band. The superoxides of K, Rb and Cs are really insulators (Kováčik et al., 2012, arXiv:1206.1423), and this crystal may well be one too.", "r²SCAN+U can choose the wrong magnetic order, or give one to a crystal that really has none."], "caution": "The crystal's structure or ground state is in some doubt; see the notes after the results.", "structure": {"cell": {"a": 6.617, "c": 9.422}, "sites": [["Fe", "9d", 0.5, 0, 0.5], ["O", "6c", 0, 0, 0.1368], ["O", "18f", 0.3956, 0, 0]], "relaxed_in": "r²SCAN+U (U = 2.5 eV on Fe)", "starting_structure": "a calculated one, made by putting other elements into a structure from the Materials Project or the Crystallography Open Database and relaxing it with the learned potential PET-OMat"}, "values": {"is_altermagnet": false, "largest_spin_moment_within_a_sphere_μB": 3.86}, "ground_state": {"method": "r²SCAN+U", "program": "dft", "energy_above_hull_meV_per_atom": 257, "magnetic_order": "antiferromagnetic"}, "notes_on_the_results": {"notes": ["In the calculated order, spins are opposed in 2/3 of the Fe–Fe pairs at 3.31 Å and in 2/3 at 3.68 Å. The real crystal's pattern can be another.", "It isn't an altermagnet, since a translation takes one spin's atoms to the other's, which makes the two spins' bands the same at every k-point. None of the orders that were searched is one.", "The remaining notes are on the crystal's structure and ground state.", "In its magnetic order, a distortion strains the crystal by up to 0.7% and shifts atoms by up to 0.02 Å, which is averaged out in the structure that is given."]}}